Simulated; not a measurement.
{"formula": "AgCd2AlO4", "space_group": "I-42m", "property": "Raman spectrum", "method": {"name": "harmonic modes at Γ, from force constants, Born charges and Raman tensors by perturbation theory in r²SCAN, with Placzek's formula for a powder's areas at 532 nm and 300 K, off resonance", "program": "The DFT code, with our own scripts for the modes, their symmetries and their areas", "known_error": "In our tests on 40 insulators, half of 110 measured Raman lines were met within 1.4%, and nine in ten within 7%."}, "notes": ["Strongest means of largest area. Widths aren't calculated, and a narrow line may stand taller.", "Only a few kinds of bond are examined in naming a mode's motion, so it may also stretch others.", "The remaining notes are on the crystal's structure and ground state.", "r²SCAN puts Cu's and Ag's filled d levels too high, so such a compound's gap is typically 0.8 to 1.5 eV too narrow, and can close."], "caution": "Some of these results are doubtful; see the notes after them.", "values": {"lines_allowed_by_symmetry": 14, "strongest_line_cm-1": null, "strongest_line_percent_of_area": null, "strongest_line_efficiency_1e-9_per_cm_per_sr": null, "total_efficiency_1e-9_per_cm_per_sr": null, "lines": [{"frequency_cm-1": 36, "symmetry": "B2", "area_percent_of_strongest": null, "kinetic_energy_and_motion": "Ag 74%"}, {"frequency_cm-1": 56, "symmetry": "E", "area_percent_of_strongest": null, "kinetic_energy_and_motion": "Ag 56%, Cd 34%"}, {"frequency_cm-1": 91, "symmetry": "B1", "area_percent_of_strongest": null, "kinetic_energy_and_motion": "Cd 97%"}, {"frequency_cm-1": 140, "symmetry": "E", "area_percent_of_strongest": null, "kinetic_energy_and_motion": "Cd 90%"}, {"frequency_cm-1": 206, "symmetry": "E", "area_percent_of_strongest": null, "kinetic_energy_and_motion": "O 62%, Al 20%; shifts AlO₄ groups"}, {"frequency_cm-1": 225, "symmetry": "B2", "area_percent_of_strongest": null, "kinetic_energy_and_motion": "O 57%, Cd 31%; shifts AlO₄ groups"}, {"frequency_cm-1": 324, "symmetry": "E", "area_percent_of_strongest": null, "kinetic_energy_and_motion": "O 68%, Al 17%; turns AlO₄ groups"}, {"frequency_cm-1": 361, "symmetry": "A1", "area_percent_of_strongest": null, "kinetic_energy_and_motion": "O 100%; bends AlO₄ groups"}, {"frequency_cm-1": 372, "symmetry": "B2", "area_percent_of_strongest": null, "kinetic_energy_and_motion": "O 61%, Al 37%; bends AlO₄ groups"}, {"frequency_cm-1": 458, "symmetry": "E", "area_percent_of_strongest": null, "kinetic_energy_and_motion": "O 81%, Al 16%; bends AlO₄ groups"}, {"frequency_cm-1": 459, "symmetry": "B1", "area_percent_of_strongest": null, "kinetic_energy_and_motion": "O 97%; bends AlO₄ groups"}, {"frequency_cm-1": 683, "symmetry": "A1", "area_percent_of_strongest": null, "kinetic_energy_and_motion": "O 100%; stretches Al–O symmetrically"}, {"frequency_cm-1": 696, "symmetry": "B2", "area_percent_of_strongest": null, "kinetic_energy_and_motion": "O 60%, Al 40%; stretches Al–O antisymmetrically"}, {"frequency_cm-1": 711, "symmetry": "E", "area_percent_of_strongest": null, "kinetic_energy_and_motion": "O 61%, Al 39%; stretches Al–O antisymmetrically"}], "optical_modes_by_where_symmetry_allows_them": {"Raman": "2A1 + 2B1", "Raman and infrared": "4B2 + 6E", "neither Raman nor infrared": "A2"}, "mean_electronic_permittivity": 4.69}, "structure": {"cell": {"a": 5.116, "c": 8.756}, "sites": [["Ag", "2a", 0, 0, 0], ["Cd", "4d", 0, 0.5, 0.25], ["Al", "2b", 0, 0, 0.5], ["O", "8i", 0.2011, 0.2011, 0.3854]], "relaxed_in": "r²SCAN", "starting_structure": "a calculated one from the Alexandria database"}, "ground_state": {"method": "r²SCAN", "program": "dft", "energy_above_hull_meV_per_atom": 93, "magnetic_order": "none"}, "notes_on_the_results": {"notes": ["In r²SCAN the crystal has almost no gap, so any laser would be in resonance.", "In r²SCAN the least direct gap is only 0.66 eV, under our limit of 0.7 eV, below which a response of third order depends strongly on the gap, and may not be converged. So the lines' areas are unsettled, and nothing that rests on them counts as a value.", "Its lines under 50 cm⁻¹ aren't counted among the strongest, in the shares or in the efficiencies. They lie close to the laser's own line, and their areas go nearly as the inverse square of an unsure frequency. As calculated, and in percent of the strongest line above 50 cm⁻¹, the area is 61 at 36 cm⁻¹.", "By the unsettled areas, the line of largest area above 50 cm⁻¹, at 361 cm⁻¹ and of symmetry A1, has an efficiency of 947 × 10⁻⁹ per cm and steradian, and 59% of the area of all the transverse lines above 50 cm⁻¹. Together, they have 1605 × 10⁻⁹ per cm and steradian.", "In the vibration at 361 cm⁻¹, with the largest move of an atom taken as 0.1 Å, the first-order changes of length include +0.03 Å for Cd–O (2.19 Å long) and −0.09 Å for Ag–O (2.38 Å long).", "With a least direct gap of only 0.66 eV in r²SCAN, the Raman strengths are rough, and in our test a gap of 1.2 eV gave ZnO the wrong strongest line. They grow fast as a gap narrows, so any error in the gap shows in them, and a laser of 2.33 eV that is near the real gap, or above it, gives other strengths, by resonance.", "Polar modes are given at their transverse frequencies, with only the Raman area that is scattered within about 15 cm⁻¹ of those. Their longitudinal and oblique waves scatter at other frequencies, up to 758 cm⁻¹, and are left out of the lines, the total and the shares.", "A separate calculation of its harmonic spectrum, by frozen waves, found no imaginary mode at its own wavevectors."]}, "run_times": {"this_property": ["r²SCAN DFPT Γ-point phonons, permittivity and Born charges with their ground state (8 atoms, 300 k-points, 9×9×9 k-mesh for the density and further k-points of its own for the field's response): 67 s on 16 vCPUs (AMD EPYC).", "r²SCAN DFPT Γ-point phonons with their ground state (8 atoms, 12×12×12 k-mesh): 79 s on 16 vCPUs (AMD EPYC).", "r²SCAN DFPT Raman tensors and χ⁽²⁾ with their ground state (8 atoms, 5×5×5 k-mesh, 11×11×11 k-mesh for the density and further k-points of its own for the field's response): 5.2 min on 16 vCPUs (AMD EPYC).", "Together these used 2.0 vCPU-hours."]}}